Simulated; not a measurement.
{"step": "Ta(CH3)3Cl2* → Ta(CH3)2Cl2* + CH3*", "covered_by": "Ta*, 27 in the cell, or 17.7 a nm²", "face": "TaSi₂(10-12)", "about": "Part of a network of reactions for the thermal atomic layer deposition of TaSi2 on itself. The slab was cut from the crystal at rev-vdW-DF2's lattice (a = 4.800, c = 6.586 Å), and is 7.6 Å thick, with its lowest 52% of atoms held and Si outermost. In rev-vdW-DF2 it had the lowest surface energy of 24 endings of 6 low-index faces that aren't polar, each in its smallest cell, at chemical potentials midway between those of the film's equilibria with its two neighbouring solids. In rev-vdW-DF2's tests of this slab with Cl, CO and an adatom, a finer k-mesh than the energies' moved an energy of adsorption by up to 0.009 eV (0.6%), a wider cell (where the site was the same) by 0.01 eV (0.7%), and more held layers by 0.06 eV (3.8%), where the percentages are of those energies' mean size.", "method": "Plane-wave PAW DFT in our DFT code. rev-vdW-DF2 made the structures and vibrations, from starts that learned potentials proposed, and r²SCAN+rVV10, optB88-vdW and RPBE are single points on those structures. optB88-vdW is close kin to rev-vdW-DF2, so their agreement shows little. RPBE has no dispersion, so it binds large fragments too weakly, to the slab and to each other. A star marks what is adsorbed. Energies are electronic, with no zero-point energy unless they say so. PET-MAD ran with D3 dispersion. The slab is Ta27Si60, with its lowest 45 atoms held, in a cell of 1.53 nm² by 27.5 Å, with a dipole correction. Its k-mesh is 2×2 shifted for structures and 3×3 shifted for energies, which are extrapolated from a Gaussian smearing of 0.2 eV. Each energy had a search for lower electronic states. rev-vdW-DF2's also tested for a magnet, and the other methods have spin only where it found one. In a bond or a structure the slab's atoms are marked (s) and the layer's (l), and z is from the slab's highest atom under the layer alone. Atoms count as bonded within 1.22 times the sum of their covalent radii plus 0.1 Å, and hollows of different stacking aren't told apart. Wavenumbers are with the slab held still, so by the reduced mass the stretch of a bond to one of its atoms is too low, by up to about half where that atom is much the lighter. The layer is held still too, so the stretch of a heavy atom's bond to one of its light atoms can be several times too low. The layer serves as the surface. Its atoms stay near their places in the lowest arrangement found in which all touch the slab, and none of the slab's moves by over about 1.8 Å. Each energy is taken against that layer alone. Whatever the equation names is added to the whole layer. Whether such a layer would form, or last at a process's temperature, isn't tested here. Each reactant and product is at its lowest found, in a cell of its own with the whole layer.", "the_layer_alone_in_rev-vdW-DF2": {"copies_by_their_bonds": {"Ta to 1 Si": 9, "Ta to 3 Si and 1 Ta": 4, "Ta to 3 Si and 2 Ta": 3, "Ta to 2 Si and 1 Ta": 3, "Ta to 4 Si and 3 Ta": 3, "Ta to 5 Si and 2 Ta": 3, "Ta to 2 Si": 2}, "contacts_of_bonding_length_between_copies": {"Ta–Ta": 88}, "it_rebuilds_the_face": "It moves atoms of the slab by up to about 1.7 Å."}, "search": "The learned potential PET-MAD began 18 scans and 40 guesses with the bonds half made, and refined the lowest. Another search began from a low pose of Ta(CH3)3Cl2* that DFT had relaxed. DFT tried only the lowest few paths, and a lower one may exist. Moves between sites are taken to be faster than the step.", "known_errors": ["Against 15 barriers of small molecules on Ru, Rh, Ir and NiAl, derived from measurements (three are those of functionals that match molecular beams, one of them RPBE), the mean absolute error was 0.41 eV (46% of the mean size) in rev-vdW-DF2, 0.50 (55%) in r²SCAN+rVV10, 0.35 (39%) in optB88-vdW and 0.16 (18%) in RPBE. On average rev-vdW-DF2 put the 7 from the gas 0.56 eV (77%) too low, the 5 splittings on the surface 0.29 eV (31%) too low and the 3 recombinations 0.28 eV (22%) too high. In rev-vdW-DF2, 29 differences between them of over 0.2 eV (0.87 on average) were 58% off, and 86% had the right sign. So rev-vdW-DF2 missed our pass mark (0.2 eV and 25%, with differences under 50% off and 85% right in sign). RPBE met it. Trends between faces are barely tested. No measured case had a halogen, a precursor or a large ligand, or was on Mo or a silicide.", "In all 26 whole reactions that were checked against tabulated enthalpies (of metal halides, carbonyls and RuO₄), all four methods put the way from the gaseous precursor to the film too far uphill, by a mean 1.6 to 1.9 eV a molecule (47% to 57% of the mean size). Their spread doesn't show this error, and how it's shared among the steps is unknown.", "That check is of clean faces. Among spectators only two values were checked, water's binding among O on Ru and CO's barrier to burning among O on Rh (with 0.44 of a layer, against the measured 0.5), and the mean absolute error was 0.18 eV (20% of the mean size) in rev-vdW-DF2, 0.33 (37%) in r²SCAN+rVV10, 0.18 (21%) in optB88-vdW and 0.27 (30%) in RPBE. These are too few for a pass.", "A lower arrangement may exist. A fragment that is no step's reactant has seldom had such a start.", "Of 161 random states and tops on covered faces, a search twice as long from another seed found one lower by over 0.1 eV for 29 (18%), by 1.12 eV at most, and only a higher one for 25. It found one for 1 of the 2 that had none.", "In 14 random cases with no spin in the narrower cells, VASP's r²SCAN+rVV10 gave the saddles' heights over their two ends within 0.008 eV of this program's on average (1.0% of their mean size), and 0.04 eV at worst."], "outcome": "The top is a saddle that was converged on DFT's forces, with a negative curvature along its mode. DFT relaxations from its two sides gave the structures before and after it. Those could stop at 0.05 eV/Å, so either may be a shelf and no true minimum. The saddle's mode hardly changes the reacting Ta–C distance, so it's mainly another motion, such as a turn, a slide or an approach to the slab.", "top_above_the_reactants_eV": {"covered": {"rev-vdW-DF2": 0.42, "r²SCAN+rVV10": 0.39, "optB88-vdW": 0.44, "RPBE": 0.47, "range": "0.08 eV, 19% of their mean size (0.05 eV without RPBE)"}, "clean": {"rev-vdW-DF2": 0.3, "r²SCAN+rVV10": 0.32, "optB88-vdW": 0.29, "RPBE": 0.31}}, "top_above_the_free_molecule_eV": {"covered": {"rev-vdW-DF2": -4.76, "r²SCAN+rVV10": -5.39, "optB88-vdW": -4.61, "RPBE": -2.98, "range": "2.41 eV, 54% of their mean size (0.78 eV without RPBE)", "signs": "agree"}, "clean": {"rev-vdW-DF2": -0.95, "r²SCAN+rVV10": -0.94, "optB88-vdW": -0.8, "RPBE": 1.19}}, "rise_of_the_top_from_the_clean_face_eV": {"rev-vdW-DF2": -3.81, "r²SCAN+rVV10": -4.45, "optB88-vdW": -3.81, "RPBE": -4.17, "range": "0.64 eV, 16% of their mean size (0.64 eV without RPBE)", "signs": "agree"}, "rates": {"about": "By transition-state theory, at kT/h over the highest in free energy of the top and the two sides, with no tunnelling, diffusion or count of equivalent paths. Where two fragments meet, a constant is per site, and is to be multiplied by both coverages. The adsorbate's atoms vibrate harmonically on a rigid slab, with imaginary modes and those under 50 cm⁻¹ raised to that, which understates the entropy of what is loosely bound. They leave out the layer's own vibrations and the entropy of its arrangements. The products apart have no energy here, so no rise to them is counted.", "°C": [200, 300, 400], "forward": {"rev-vdW-DF2_zero_point_change_to_the_top_eV": -0.03, "rev-vdW-DF2_prefactor_over_the_top_at_300_°C_per_s": "2.2e+13", "log10_rate_constant_per_s": {"rev-vdW-DF2": [9.2, 10.0, 10.5], "r²SCAN+rVV10": [9.4, 10.1, 10.7], "optB88-vdW": [8.9, 9.7, 10.3], "RPBE": [8.6, 9.5, 10.1], "range": [0.8, 0.6, 0.6], "range_without_RPBE": [0.5, 0.4, 0.4]}}, "from_the_gas": {"about": "Of an ideal gas that is trapped at every collision, and then either leaves or takes this step, on 15 sites a nm².", "collisions_per_site_and_s_at_10_Pa": [4700.0, 4300.0, 3900.0], "log10_chance_per_collision": {"rev-vdW-DF2": [0.0, 0.0, 0.0], "r²SCAN+rVV10": [0.0, 0.0, 0.0], "optB88-vdW": [0.0, 0.0, 0.0], "RPBE": [0.0, 0.0, 0.0], "range": [0.0, 0.0, 0.0], "range_without_RPBE": [0.0, 0.0, 0.0]}}}, "in_rev-vdW-DF2": {"apart": {"Ta(CH3)3Cl2*": "Ta to 5 Ta; C to 2 Ta (×2); H to 1 Ta (×2); Cl to 1 Ta; Cl to 2 Ta", "CH3*": "C to 2 Ta"}, "along_the_path": {"before": {"eV_against_the_top_on_the_structures_mesh": -0.34, "parting_Ta1–C2_Å": 2.57, "bonded": "Ta to 5 Ta; C to 2 Ta (×2); H to 1 Ta (×2); Cl to 1 Ta; Cl to 2 Ta"}, "top": {"eV_against_the_top_on_the_structures_mesh": 0.0, "parting_Ta1–C2_Å": 3.5, "bonded": "Ta to 5 Ta; C to 2 Ta (×2); H to 1 Ta (×2); Cl to 1 Ta; Cl to 2 Ta"}, "after": {"eV_against_the_top_on_the_structures_mesh": -0.07, "parting_Ta1–C2_Å": 3.49, "bonded": "Ta to 5 Ta; C to 2 Ta (×2); H to 1 Ta (×2); Cl to 1 Ta; Cl to 2 Ta"}}, "at_the_top": {"bonds_to_the_slab_Å": {"Ta1–Ta(l)": [2.76, 2.88, 3.08, 3.17, 3.23], "C2–Ta(l)": [2.3, 2.33], "H5–Ta(l)": [2.26], "C6–Ta(l)": [2.38, 2.49], "H7–Ta(l)": [2.16], "Cl14–Ta(l)": [2.43], "Cl15–Ta(l)": [2.58, 2.72]}, "own_bonds_Å": {"Ta1–C6": 2.36, "C6–H7": 1.15, "Ta1–H9": 2.27, "Ta1–C10": 2.25, "Ta1–Cl14": 2.53, "Ta1–Cl15": 2.46}, "bader_charge_e": -1.81, "bader_charges_e": {"Ta1": 1.24, "C2": -0.66, "C6": -0.67, "C10": -0.44, "Cl14": -0.64, "Cl15": -0.67}, "work_function_eV": {"the_layer_alone": 4.36, "with_it": 4.21}, "wavenumbers_cm-1": "288i 54 66 77 110 114 123 165 173 190 220 257 268 287 291 306 312 360 367 388 422 434 493 534 540 642 660 1145 1165 1250 1268 1275 1334 1362 1392 1407 2357 2655 2765 2791 2822 2883 2956 2967 2990", "structure_Å": "Ta1 0.00 0.00 3.90; C2 2.40 -2.41 3.07; H3 3.42 -2.63 3.44; H4 1.86 -1.87 3.88; H5 1.83 -3.38 3.08; C6 1.99 1.28 3.93; H7 2.07 2.43 3.85; H8 3.07 1.00 3.97; H9 1.64 1.13 4.98; C10 0.85 -1.05 5.70; H11 1.90 -0.85 5.95; H12 0.70 -2.14 5.71; H13 0.24 -0.66 6.54; Cl14 -1.84 -1.61 4.53; Cl15 -0.85 2.22 4.51; Ta(l) 2.29 -0.29 2.17; Ta(l) -0.21 -0.18 1.15; Ta(l) 0.63 2.53 2.25; Ta(l) -2.08 1.77 2.28; Ta(l) -2.58 -1.08 2.27; Ta(l) 2.06 -3.05 0.86"}}, "doubts": ["Some of these results are doubtful; see the notes after them."], "notes_on_the_results": {"doubts": ["Ta(CH3)3Cl2* moves distant atoms of the slab or the layer by up to 0.42 Å, so its energy may include a change of the face itself.", "On PET-MAD 39 of 112 starts of Ta(CH3)3Cl2* broke up, so it may split as it lands. Its state is only the lowest that stayed whole.", "The top moves an atom of the slab or the layer by 1.09 Å, so it doesn't simply lie on the face as that was cut."]}, "run_times": ["a search for a fragment's layers with the learned potential PET-MAD (117 atoms): 2,686 s on 16 vCPUs (AMD EPYC).", "anneals by molecular dynamics, and relaxations with a learned potential, and not DFT (114 atoms): 105 s on one shared H100.", "relaxations with a learned potential, and not DFT (114 atoms): 2 s on one shared H100.", "rev-vdW-DF2 relaxation of a slab in our DFT code, 5 runs (114 atoms): 184 to 274 s each on 16 vCPUs (AMD EPYC).", "rev-vdW-DF2 single point on a slab in our DFT code, with a search for lower electronic states, 2 runs (114 atoms): 65 to 702 s each on 16 vCPUs (AMD EPYC).", "a search for a fragment's poses with the learned potential PET-MAD (129 atoms): 2,103 s on 16 vCPUs (AMD EPYC).", "a search for a step's saddles with the learned potential PET-MAD, 2 runs (129 atoms): 1,617 to 2,214 s each on 16 vCPUs (AMD EPYC, Intel Xeon).", "rev-vdW-DF2 search for a saddle and its ends in our DFT code, with the learned potential PET-MAD choosing the steps, 2 runs (129 atoms): 2,437 to 2,452 s each on 16 vCPUs (AMD EPYC, Intel Xeon).", "a run of our DFT code that needed more memory, 2 runs (114 to 129 atoms): 266 to 954 s each on 16 vCPUs (AMD EPYC, Intel Xeon).", "rev-vdW-DF2 single point on a slab in our DFT code, with a search for lower electronic states, 2 runs (114 to 129 atoms): 350 to 400 s each on 32 vCPUs (AMD EPYC).", "r²SCAN+rVV10 single point on a slab in our DFT code, with a search for lower electronic states, 2 runs (114 to 129 atoms): 786 to 1,076 s each on 16 vCPUs (Intel Xeon).", "optB88-vdW single point on a slab in our DFT code, with a search for lower electronic states, 2 runs (114 to 129 atoms): 466 to 660 s each on 16 vCPUs (Intel Xeon).", "RPBE single point on a slab in our DFT code, with a search for lower electronic states, 2 runs (114 to 129 atoms): 189 to 243 s each on 16 vCPUs (AMD EPYC, Intel Xeon).", "rev-vdW-DF2 force constants of an adsorbate by finite differences in our DFT code, 3 runs (129 atoms): 2,869 to 6,057 s each on 16 vCPUs (Intel Xeon)."]}